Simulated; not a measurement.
{"formula": "PdPtAuSn", "space_group": "I-4m2", "property": "orbital make-up of the electronic states", "method": {"name": "r²SCAN, with Löwdin's projections of the states", "program": "our DFT code", "known_error": "In our tests on 61 crystals, our DFT code and VASP agreed within 0.05 eV on a centre and 1 point on a share nine times in ten, but another choice of orbitals often changes a share by 10 to 60% of itself, and typically moves a centre by 0.1 eV, or by 0.3 for an early metal's d and 0.7 for a metal's p."}, "notes": ["Our DFT code projects the states on free atoms' orbitals, made orthogonal by Löwdin's method, and our own script averages over energy, so counts and shares are approximate.", "A shell's centre is the mean energy of the middle 80% of its filled states, over all its element's atoms, and its marks are the means around their 10% and 90% points. Its count includes its share of the bonds, so a formally empty shell has one too.", "Energies are from the Fermi level, and states are counted down to −12 eV, or −17 for Sn 5s and Sn 5p. A shell may have gaps between its marks, so its centre is a mean and needn't be a level. Weight in a distant band can pull a mark far out, and the centre too.", "Densities of states are of both spins, and are converged to about 5%, except beside narrow peaks and in dips. Those at the Fermi level are averaged over about 0.1 eV, so beside a steep edge they take in its tail.", "The rest of the states lies in shells that aren't named, such as most elements' outer s, or in no orbital, as between the atoms. Most metals' empty p shells aren't projected on, so their neighbours' counts and shares take in part of that weight.", "These states are calculated without spin–orbit coupling, which would split Au 5d, Pt 5d and Sn 5p."], "structure": {"cell": {"a": 4.19, "c": 7.705}, "sites": [["Pd", "2a", 0, 0, 0], ["Pt", "2b", 0, 0, 0.5], ["Au", "2c", 0, 0.5, 0.25], ["Sn", "2d", 0, 0.5, 0.75]], "relaxed_in": "r²SCAN", "starting_structure": "a calculated one from the Alexandria database"}, "values": {"filled_shells": {"Pd 4d": {"electrons_per_atom": 9.4, "centre_eV": -3.15, "lower_mark_eV": -5.6, "upper_mark_eV": -1.6}, "Pt 5d": {"electrons_per_atom": 9.1, "centre_eV": -3.38, "lower_mark_eV": -5.9, "upper_mark_eV": -1.5}, "Au 5d": {"electrons_per_atom": 9.7, "centre_eV": -4.92, "lower_mark_eV": -6.3, "upper_mark_eV": -2.3}, "Sn 5s": {"electrons_per_atom": 1.4, "centre_eV": -8.48, "lower_mark_eV": -10.4, "upper_mark_eV": -2.3}, "Sn 5p": {"electrons_per_atom": 2.7, "centre_eV": -4.68, "lower_mark_eV": -7.3, "upper_mark_eV": -1.0}}, "states_at_the_fermi_level_per_eV_per_atom": 0.52, "mean_states_per_eV_per_atom_in_ranges_from_the_fermi_level": {"−1.5 to 0 eV": 0.42, "−0.3 to 0 eV": 0.37, "0 to 0.3 eV": 0.52, "0 to 1.5 eV": 0.36}, "shares_at_the_fermi_level_percent": {"Pt 5d": 25, "Sn 5p": 24, "Pd 4d": 24, "Sn 5s": 5, "Au 5d": 5, "the rest": 16}, "states_at_the_fermi_level_per_eV_per_atom_of_its_element": {"Pd 4d": 0.51, "Pt 5d": 0.52, "Au 5d": 0.098, "Sn 5s": 0.11, "Sn 5p": 0.51}}, "ground_state": {"method": "r²SCAN", "program": "our DFT code", "energy_above_hull_meV_per_atom": 99, "magnetic_order": "none"}, "notes_on_the_results": {"notes": ["Within 1.5 eV of the Fermi level the density of states, per eV and atom and averaged over about 0.1 eV, is highest (1.01) at the lower end of that range. Within 1.5 eV of the Fermi level it is lowest (0.19) at +1.40 eV."]}, "run_times": {"this_property": ["Our DFT code, r²SCAN single point with density of states (4 atoms, 10×10×10 k-mesh, 18×18×18 k-mesh for the density of states): 50 s on 4 vCPUs (AMD EPYC)."]}}